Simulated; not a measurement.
{"formula": "Y3Ru2Au", "space_group": "P4/mmm", "property": "optical response and colour of a metal", "method": {"name": "r²SCAN", "program": "dft", "known_error": "In our tests on 21 metals, its reflectance near 633 nm missed the measured one by 4 percentage points in the median, but by 19 to 28 in copper, TiN and AuAl₂, and in an earlier test by 38 in VN."}, "notes": ["The spectrum is that of independent particles, without local fields or spin–orbit coupling. The free electrons' damping isn't calculated, but taken as 0.1 eV. The transitions between bands are smeared by 0.1 eV, and their lifetimes, which would smooth peaks and dips, are left out.", "A reflectance is a flat surface's at normal incidence, and the colour is that of its mirror reflection in daylight. They and ε are means over polarisations. The film is free-standing and has that mean ε, and the sunlight is AM1.5G. The sphere is far smaller than the wavelength, and a value for a range is a mean over photon energy.", "The lowest plasmon is taken as the first energy at which ε₁ rises through zero with an ε₂ under 2, or under 5 if that zero is sharp. The strongest peak of energy loss can lie far higher. Over 8 eV ε₁ often grazes zero, so the plasmon can be many eV wide, and another zero could have counted. Its energy hasn't been tested against measurement."], "values": {"unscreened_plasma_energy_of_free_electrons_eV": 4.73, "least_unscreened_plasma_energy_over_polarisations_eV": 3.85, "polarisation_of_plasmon_and_onset": "along c", "lowest_plasmon_eV": 11.66, "interband_onset_eV": null, "reflectance_percent": {"450 nm": 43, "550 nm": 49, "633 nm": 50, "650 nm": 52}, "permittivity_at_633_nm": {"ε1": -1.3, "ε2": 13}, "interband_ε2": {"0.5 eV": 66, "0.75 eV": 46, "1 eV": 33, "1.25 eV": 25, "1.5 eV": 17, "2 eV": 13, "3 eV": 9.8, "5 eV": 8.7}, "plasmonic_quality_−ε1/ε2_at_633_nm": 0.1, "colour_CIELAB": {"L*": 75, "a*": -1, "b*": 5, "C*": 5}, "sunlight_absorbed_by_an_opaque_piece_percent": 40, "daylight_through_a_10_nm_film_percent": 32, "width_of_hyperbolic_range_eV": 0.0, "absorption_of_a_small_sphere_in_water_um2_per_um3": {"400 to 700 nm": 21, "700 to 1350 nm": 5.9}, "mean_interband_ε2_from_800_to_2500_nm": 35}, "structure": {"cell": {"a": 3.435, "c": 10.524}, "sites": [["Y", "1a", 0, 0, 0], ["Y", "2g", 0, 0, 0.3171], ["Ru", "2h", 0.5, 0.5, 0.1649], ["Au", "1d", 0.5, 0.5, 0.5]], "relaxed_in": "r²SCAN", "starting_structure": "a calculated one from the Alexandria database"}, "ground_state": {"method": "r²SCAN", "program": "dft", "energy_above_hull_meV_per_atom": 0, "magnetic_order": "none"}, "notes_on_the_results": {"notes": ["The free electrons' plasma energy is 4.73 eV (3.9 across c and 6.1 along c). The plasmon is given for light polarised along c, where the crystal conducts best. That polarisation's ε₁ first rises through zero at 2.69 eV, but with an ε₂ of 7.1 that is too damped to count as a plasmon. The lowest zero that is sharp, or has little loss, is the plasmon at 11.66 eV.", "Up to 8 eV, the mean ε₂ of the transitions between bands has a local peak of 15 at 4.2 eV. For light polarised along c, the ε₂ of the transitions between bands is already over 1 at 0.3 eV, the lowest energy that is looked at, so no onset is given. A clear window, in which it stays under 1 just above the plasmon, is looked for only where the plasmon lies under 5 eV.", "At 633 nm, by axis, ε is 0.81 + 14i across c and −5.6 + 9.5i along c. Depending on the polarisation, it reflects 47% across c and 57% along c, a contrast of 10 points.", "The absorption of a small sphere of it in water has no strong, clear peak between 0.5 and 5 eV, but rises to 62 μm² per μm³ by 5 eV. The sphere's plasmon needs ε₁ near −3.5 and a small ε₂.", "From 1.93 eV to 2.44 eV, ε₁ is negative for one polarisation and positive for another, and that is the widest of several such stretches. But to count as hyperbolic it has to be larger in size than ε₂ in both, and no such range is 0.05 eV wide. Within that stretch it comes nearest at 2.04 eV, where ε is 1.8 + 15i across c and −4.7 + 9.6i along c."]}, "run_times": {"this_property": ["r²SCAN single point with independent-particle optics (6 atoms, 486 k-points, 61 empty bands): 7.7 min on 4 vCPUs (AMD EPYC)."]}}